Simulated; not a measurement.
{"formula": "Cs3EuSb2O6", "space_group": "P-3m1", "property": "Mössbauer parameters", "of": {"nucleus": "151Eu"}, "method": {"name": "r²SCAN", "program": "dft", "known_error": "In our tests its isomer shifts missed 26 measured ones by 1.3 mm/s on average, of a range of 14."}, "notes": ["The parameters are for atoms at rest. Velocities are for the γ ray of 21.54 keV. The coupling is eQVzz, for the ground level's tabulated quadrupole moment Q of +903 mb (Stone, IAEA, INDC(NDS)-0833, 2021).", "The isomer shift is against EuF₃, from the density at the nucleus by a straight line that is fitted to the measured shifts of 26 sites. It spreads the shifts of Eu(II) about half as widely again as they are measured. For Eu(III) it has held only in oxides and a fluoride. Beside Cl and Br, r²SCAN left that ion partly divalent, and its shift 4 mm/s too low. We haven't compared this nucleus's calculated couplings with measured ones.", "Spin–orbit coupling is left out, which can move the gradients at and beside Eu and Sb. In our tests it moved some heavy elements' by next to nothing, and Bi's in Bi₂Se₃ by over half.", "The gradients are those of the magnetic state, whose order, uneven filling of the orbitals or slight distortion can give a site a gradient or an asymmetry that the structure's symmetry forbids.", "The remaining notes are on the crystal's structure and ground state.", "r²SCAN puts Eu's filled 4f levels too high, which narrows the gap of a compound of divalent Eu or closes it, and its volume can be 5% too small. It also binds trivalent Eu too weakly, by about 0.6 eV for each Eu atom beyond its usual error, in our test against measurement.", "Beside the open 4f shell of trivalent Ce, Eu or Yb, the gap in r²SCAN usually opens at the 4f levels, and was 4 to 8 times too narrow in our tests on five oxides.", "r²SCAN can choose the wrong magnetic order, or give one to a crystal that really has none."], "caution": "The crystal's structure or ground state is in some doubt; see the notes after the results.", "structure": {"cell": {"a": 6.334, "c": 7.884}, "sites": [["Cs", "1a", 0, 0, 0], ["Cs", "2d", "1/3", "2/3", 0.3277], ["Eu", "1b", 0, 0, 0.5], ["Sb", "2d", "1/3", "2/3", 0.783], ["O", "6i", 0.1758, 0.8242, 0.671]], "relaxed_in": "r²SCAN", "starting_structure": "a guess, made by putting other elements into another crystal's structure, and relaxing or resizing it with learned potentials"}, "values": {"sites": {"Eu": {"isomer_shift_mm_per_s": 0.0, "quadrupole_coupling_mm_per_s": null}}}, "ground_state": {"method": "r²SCAN", "program": "dft", "energy_above_hull_meV_per_atom": 0, "magnetic_order": "ferromagnetic", "kind_of_order_is_decided_in_this_method": false}, "notes_on_the_results": {"notes": ["At Eu the calculation gives a quadrupole coupling eQVzz of +1.17 mm/s, from Vzz = +0.93 along c and η = 0, with Vzz in 10²¹ V/m².", "No quadrupole coupling is given as a value, since the f shell isn't half full, and this calculation can't be relied on for which of its orbitals are filled.", "No hyperfine field is given, since in our tests at Eu and Gd its contact part was 3 to 8 times the whole measured field.", "The remaining notes are on the crystal's structure and ground state.", "Its Eu has a moment of about 6 μB, which marks it as trivalent, or nearly so. The real trivalent ion has no moment in its ground state, since its orbital moment, which is left out here, cancels its spin. r²SCAN also puts its one empty majority-spin 4f level at or just above the Fermi level, which closes any real gap or makes it far too narrow.", "The magnetic order is undecided, since the lowest states are too close to rank with confidence."]}, "run_times": {"this_property": ["r²SCAN single point with electric field gradients (12 atoms, 144 k-points, spin-polarised): 99 s on 4 vCPUs (Intel Xeon)."]}}